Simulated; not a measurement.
{"reaction": "Bi(OiPr)3 + NH3 → Bi(NH2)(OiPr)2 + iPrOH", "what": "Exchange of OiPr in triisopropoxobismuth with NH3, in the gas", "ligands": {"OiPr": "isopropoxo", "NH2": "amido"}, "about": "Each species is calculated as one uncharged molecule in vacuum, in its lowest form found, whatever its form in a real solid, liquid or vapour. Molecules are chosen to fill series, and some have never been made.", "series": ["Exchange of OiPr in M(OiPr)3 with NH3, in the gas", "Exchange of X in BiX3 with NH3, in the gas"], "method": {"program": "The DFT code, in Gaussian basis sets, with all electrons and scalar relativity (X2C).", "structures": "Shapes, conformers and spins were searched with the learned potential OrbMol-v2. The lowest few of each spin were then relaxed in PBE0-D3(BJ), which also gave the harmonic vibrations. That used x2c-TZVPPall on C and H, and the energies' basis on other atoms.", "energies": "Single points on those structures, each with a search for lower electronic states, in x2c-TZVPPall (quadruple zeta from K on) with added diffuse functions, and with no counterpoise correction. Open shells are unrestricted, and so is a singlet where that lowers it. Each species has the spin that is lowest in ωB97M-V, which is the main method. ωB97M(2) is a double hybrid.", "CCSD(T)": "On restricted Hartree–Fock orbitals, in x2c-TZVPPall, plus MP2's change on going to x2c-QZVPPall with added diffuse functions. Hf to Hg instead have cc-pwCVTZ-PP and cc-pwCVQZ-PP, with core potentials. The valence is correlated, with any shells just under it, and the rest is frozen. It isn't extrapolated to a complete basis.", "thermal_terms": "An ideal gas at 1 bar, of rigid rotors with PBE0-D3(BJ)'s unscaled harmonic vibrations. The entropy of modes under about 100 cm⁻¹ is damped by Grimme's formula. Only one conformer counts, so entropies and free energies of floppy molecules are rough. All the methods share these terms, and the spin–orbit shift.", "charges_and_bond_orders": "Intrinsic charges and spin populations come from the DFT code's own form of intrinsic atomic orbitals, and bond orders are Wiberg–Mayer indices in similar orbitals.", "spin_orbit_coupling": "Its shift is that of self-consistent two-component PBE0, in a triple-zeta basis with spin–orbit core potentials on heavy atoms. A light degenerate radical has its first-order lowering instead, and a free F, Cl or Br atom has its hydride's shift plus that lowering (an atom's from the DFT code's built-in PBE atom)."}, "check_against_measurements": "This reaction counts as unchecked, as the check had too few cases like it. On 30 measured exchange enthalpies (nearly all the mean, per ligand, of replacing all of a centre's halides, methyls or hydrides with HF or water), ωB97M-V is off by a mean of 5 kJ/mol (11%), and passes the marks that were set beforehand.", "check_of_the_search": "Of 139 random reactions that were searched again, with 2.5 times the effort and other random starts, 0 of 263 species and 2 of 32 saddles came out over 4 kJ/mol lower. The largest fall in a barrier was 41 kJ/mol (13%). The reaction enthalpies moved by a mean of 0.1 kJ/mol (0.04%). That leaves out 1 whose repeat hadn't ended.", "products_less_reactants": {"enthalpy_at_298_K_kJ_per_mol": {"ωB97M-V": 39.8, "PBE0-D3(BJ)": 35.0, "r²SCAN-D4": 39.0, "ωB97M(2)": 41.5, "CCSD(T)": 40.3}, "agreement": "The 5 values agree on its sign. They span 7 kJ/mol, or 16% of ωB97M-V's.", "its_parts_kJ_per_mol": {"ωB97M-V electronic energy": 43.0, "spin–orbit shift": -2.2, "PBE0-D3(BJ) zero-point energy": 2.1, "heating to 298 K": -3.1}, "PBE0-D3(BJ)_entropy_at_298_K_J_per_mol_K": 54, "ωB97M-V_Gibbs_energy_at_1_bar_kJ_per_mol": {"298 K": 24, "500 K": 11, "700 K": -3}, "D3(BJ)_dispersion's_part_of_PBE0's_value_kJ_per_mol": 12.3}, "barrier": {"path": "One step, in the reactant's spin, in which one molecule of the co-reactant binds to the centre, and passes a hydrogen to the leaving ligand's donor atom. No other mechanism was searched, and one may be faster. Any complex of the two reactants isn't calculated here. Where a Lewis acid meets a base such as NH3 or H2O, the barrier from their complex can be higher by 100 kJ/mol or more.", "search": "It's the lowest found in 48 tries with the learned potential OrbMol-v2, refined in PBE0-D3(BJ). It was followed downhill to both sides in PBE0-D3(BJ) too.", "check_against_measurements": "This kind of step is unchecked, as the check had no such case. A check on 9 measured activation energies (of β-hydride elimination from alkyls of B, Al and Ga, and of the decay of SiH4, Si2H6 and GeH4) missed its marks, as only 5 gave a saddle in PBE0. With ωB97M-V added for such saddles, 9 of the same cases give one, and ωB97M-V is off by a mean of 10 kJ/mol (6.3%), and most on Si2H6, whose saddle lies under its products. Its changes between like molecules are 83% off, and too few are clear for a verdict.", "from_the_separate_reactants_to_the_saddle_without_tunnelling": {"enthalpy_at_298_K_kJ_per_mol": {"ωB97M-V": 47.9, "PBE0-D3(BJ)": 34.0, "r²SCAN-D4": 32.2, "ωB97M(2)": 50.3, "CCSD(T)": 49.0}, "agreement": "The 5 values agree on its sign. They span 18 kJ/mol, or 38% of ωB97M-V's.", "its_parts_kJ_per_mol": {"ωB97M-V electronic energy": 55.1, "spin–orbit shift": 0.4, "PBE0-D3(BJ) zero-point energy": -3.8, "heating to 298 K": -3.9}, "PBE0-D3(BJ)_entropy_at_298_K_J_per_mol_K": -139, "ωB97M-V_Gibbs_energy_at_1_bar_kJ_per_mol": {"298 K": 89, "500 K": 119, "700 K": 148}, "D3(BJ)_dispersion's_part_of_PBE0's_value_kJ_per_mol": -3.0}, "saddle_in_PBE0-D3(BJ)": {"imaginary_wavenumber_cm⁻¹": 840, "breaking": [{"bond": "N–H", "length_Å": 1.199, "order": 0.52}, {"bond": "Bi–O", "length_Å": 2.464, "order": 0.26}], "forming": [{"bond": "O–H", "length_Å": 1.29, "order": 0.35}, {"bond": "Bi–N", "length_Å": 2.238, "order": 0.64}], "moving_hydrogen's_intrinsic_charge_e": 0.33, "centre's_intrinsic_charge_e": 1.43, "atoms_Å": "Bi 0.000 0.000 0.000; C -0.061 1.103 4.333; C -1.035 1.512 3.239; C -2.453 1.623 3.775; O -0.992 0.612 2.171; H -0.052 1.827 5.152; H 0.952 1.021 3.936; H -0.345 0.131 4.744; H -0.738 2.508 2.874; H -2.782 0.656 4.167; H -2.520 2.361 4.579; H -3.137 1.915 2.977; C 2.323 -2.700 -2.573; C 1.990 -1.372 -1.921; C 1.749 -0.291 -2.964; O 0.863 -1.566 -1.098; H 1.495 -3.026 -3.207; H 3.223 -2.623 -3.186; H 2.487 -3.462 -1.810; H 2.843 -1.063 -1.302; H 1.575 0.683 -2.494; H 2.612 -0.176 -3.623; H 0.878 -0.543 -3.575; C 3.403 1.710 2.025; C 2.131 1.786 1.205; C 2.257 2.785 0.068; O 1.870 0.488 0.709; H 3.291 0.987 2.834; H 3.646 2.682 2.460; H 4.236 1.391 1.395; H 1.313 2.107 1.865; H 3.049 2.475 -0.617; H 1.324 2.856 -0.501; H 2.489 3.784 0.441; N -0.275 -1.560 1.581; H -0.689 -0.641 2.231; H -0.895 -2.325 1.355; H 0.639 -1.927 1.817"}}, "rates": {"method": "Transition-state theory for this one path, with no tunnelling or recrossing, for a free precursor molecule in 100 Pa of the co-reactant. It's capped where the step or its reverse would outrun the collisions of hard spheres 5 Å across. Where the two bind by over about 90 kJ/mol, most of the precursor can be held as their complex, and reacts more slowly than this. It's the forward rate alone, in the high-pressure limit, so a small molecule at a reactor's pressure can be far slower, and a surface far faster. The rates aren't checked against measurements, and an error of 10 kJ/mol changes one 8-fold at 300 °C. The methods share their entropies, whose error can be tenfold too, and isn't in the spread.", "200 °C": {"log10_of_the_rate_per_s": {"ωB97M-V": -2.7, "PBE0-D3(BJ)": -1.1, "r²SCAN-D4": -1.0, "ωB97M(2)": -2.9, "CCSD(T)": -2.8}, "spread_across_methods_in_powers_of_ten": 2.0, "in_ωB97M-V": {"set_by": "the saddle", "ΔH_kJ_per_mol": 48, "log10_of_the_prefactor_of_exp(−ΔH/RT)_per_s": 2.7}}, "300 °C": {"log10_of_the_rate_per_s": {"ωB97M-V": -1.7, "PBE0-D3(BJ)": -0.5, "r²SCAN-D4": -0.3, "ωB97M(2)": -1.9, "CCSD(T)": -1.8}, "spread_across_methods_in_powers_of_ten": 1.6, "in_ωB97M-V": {"set_by": "the saddle", "ΔH_kJ_per_mol": 49, "log10_of_the_prefactor_of_exp(−ΔH/RT)_per_s": 2.7}}, "400 °C": {"log10_of_the_rate_per_s": {"ωB97M-V": -1.0, "PBE0-D3(BJ)": 0.1, "r²SCAN-D4": 0.2, "ωB97M(2)": -1.2, "CCSD(T)": -1.1}, "spread_across_methods_in_powers_of_ten": 1.4, "in_ωB97M-V": {"set_by": "the saddle", "ΔH_kJ_per_mol": 50, "log10_of_the_prefactor_of_exp(−ΔH/RT)_per_s": 2.8}}}, "species": [{"species": "Bi(OiPr)3", "name": "triisopropoxobismuth", "formula": "C9H21BiO3", "spin": "singlet", "starts_relaxed": {"by the learned potential": 56, "by DFT, until clearly higher": 2}, "in_PBE0-D3(BJ)": {"bonds_to_the_centre": [{"ligand": "OiPr", "count": 3, "distances_Å": {"Bi–O": 2.052}, "bond_order": 0.74, "relaxed_force_constant_N_per_m": 265, "ligand's_intrinsic_charge_e": -0.49}], "angles_degrees": {"O–Bi–O": [97, 98]}, "centre's_charge_e": {"intrinsic": 1.46, "Bader": 1.81}, "dipole_moment_D": 0.36, "highest_filled_level_eV": -7.25, "orbital_gap_eV": 6.57, "zero_point_energy_kJ_per_mol": 769.6, "entropy_at_298_K_J_per_mol_K": 578, "strongest_harmonic_infrared_bands_[cm⁻¹,km/mol]": [[990, 187], [1141, 144], [1163, 180], [3045, 126], [3130, 246]], "atoms_Å": "Bi 0.000 0.000 0.000; C -2.397 1.318 2.616; C -0.903 1.554 2.510; C -0.277 1.872 3.852; O -0.257 0.401 1.996; H -2.593 0.456 3.259; H -2.902 2.188 3.041; H -2.824 1.125 1.630; H -0.740 2.409 1.839; H -0.425 1.037 4.540; H 0.796 2.038 3.745; H -0.726 2.766 4.289; C -2.019 3.704 -0.777; C -0.821 2.803 -0.996; C -0.273 2.909 -2.406; O -1.231 1.472 -0.727; H -1.756 4.749 -0.956; H -2.390 3.608 0.244; H -2.824 3.427 -1.461; H -0.027 3.102 -0.298; H 0.016 3.937 -2.636; H 0.608 2.275 -2.521; H -1.031 2.593 -3.126; C 3.145 2.916 -0.032; C 2.351 1.865 0.717; C 3.210 1.084 1.692; O 1.779 0.993 -0.245; H 2.502 3.462 -0.724; H 3.596 3.629 0.661; H 3.941 2.441 -0.609; H 1.559 2.369 1.288; H 3.682 1.750 2.418; H 2.603 0.361 2.239; H 3.994 0.549 1.152"}}, {"species": "NH3", "name": "ammonia", "formula": "H3N", "smiles": "N", "spin": "singlet"}, {"species": "Bi(NH2)(OiPr)2", "name": "amidodiisopropoxobismuth", "formula": "C6H16BiNO2", "spin": "singlet", "starts_relaxed": {"by the learned potential": 40, "by DFT, until clearly higher": 3}, "in_PBE0-D3(BJ)": {"bonds_to_the_centre": [{"ligand": "NH2", "count": 1, "distances_Å": {"Bi–N": 2.11}, "bond_order": 0.9, "relaxed_force_constant_N_per_m": 229, "ligand's_intrinsic_charge_e": -0.36}, {"ligand": "OiPr", "count": 2, "distances_Å": {"Bi–O": 2.06}, "bond_order": 0.73, "relaxed_force_constant_N_per_m": 268, "ligand's_intrinsic_charge_e": -0.49}], "angles_degrees": {"N–Bi–O": [87, 103], "O–Bi–O": [95]}, "centre's_charge_e": {"intrinsic": 1.36, "Bader": 1.69}, "dipole_moment_D": 0.95, "highest_filled_level_eV": -7.17, "orbital_gap_eV": 6.26, "zero_point_energy_kJ_per_mol": 578.3, "entropy_at_298_K_J_per_mol_K": 520, "strongest_harmonic_infrared_bands_[cm⁻¹,km/mol]": [[519, 157], [992, 101], [1148, 87], [1159, 149], [3127, 110]], "atoms_Å": "Bi 0.000 0.000 0.000; N -1.957 -0.216 0.760; H -2.251 0.542 1.364; H -2.614 -0.285 -0.010; C 1.094 -2.240 -2.777; C 0.137 -1.062 -2.823; C -0.794 -1.136 -4.017; O -0.665 -1.027 -1.657; H 1.765 -2.166 -1.917; H 0.533 -3.172 -2.689; H 1.708 -2.285 -3.679; H 0.724 -0.135 -2.909; H -1.461 -0.274 -4.032; H -1.403 -2.041 -3.958; H -0.230 -1.155 -4.952; C -1.976 3.292 -0.887; C -1.169 2.276 -1.673; C -0.665 2.850 -2.984; O -0.055 1.855 -0.910; H -1.351 4.152 -0.636; H -2.835 3.642 -1.463; H -2.343 2.854 0.043; H -1.816 1.416 -1.903; H -0.097 2.101 -3.537; H -0.010 3.702 -2.790; H -1.496 3.185 -3.609"}}, {"species": "iPrOH", "name": "isopropanol", "formula": "C3H8O", "smiles": "CC(C)O", "spin": "singlet"}], "run_times": ["search over shapes, conformers and spins, with the learned potential OrbMol-v2, 4 runs (4 to 34 atoms): 11 to 527 s each on 4 vCPUs (AMD EPYC).", "PBE0-D3(BJ) relaxations and vibrations, in the DFT code, 2 runs (26 to 34 atoms): 492 to 694 s each on 16 vCPUs (AMD EPYC).", "single points in four functionals, with PBE0's charges and bond orders, in the DFT code, 3 runs (26 to 38 atoms): 181 to 334 s each on 16 vCPUs (AMD EPYC).", "PBE0-D3(BJ) relaxations and vibrations, in the DFT code, 2 runs (4 to 12 atoms): 7 to 21 s each on 4 vCPUs (AMD EPYC).", "single points in four functionals, with PBE0's charges and bond orders, in the DFT code, 2 runs (4 to 12 atoms): 15 to 40 s each on 4 vCPUs (AMD EPYC).", "PBE0 single points without and with spin–orbit coupling, in the DFT code, 2 runs (34 to 38 atoms): 37 to 39 s each on 16 vCPUs (AMD EPYC).", "CCSD(T) in a triple-zeta basis, and MP2 in a quadruple-zeta one, in the DFT code, 3 runs (26 to 38 atoms): 35 to 100 s each on one H200.", "PBE0 single points without and with spin–orbit coupling, in the DFT code, 2 runs (4 to 12 atoms): 3 to 5 s each on 4 vCPUs (AMD EPYC).", "CCSD(T) in a triple-zeta basis, and MP2 in a quadruple-zeta one, in the DFT code (4 atoms): 3 s on 4 vCPUs (AMD EPYC).", "PBE0 single points without and with spin–orbit coupling, in the DFT code (26 atoms): 24 s on 8 vCPUs (AMD EPYC).", "CCSD(T) in a triple-zeta basis, and MP2 in a quadruple-zeta one, in the DFT code (12 atoms): 17 s on 8 vCPUs (AMD EPYC).", "search for the saddle point, with the learned potential OrbMol-v2 (38 atoms): 1,908 s on 4 vCPUs (AMD EPYC).", "PBE0-D3(BJ) saddle search and vibrations, in the DFT code (38 atoms): 2,075 s on 16 vCPUs (AMD EPYC)."]}